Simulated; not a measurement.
{"formula": "Tl2MnUTe4", "space_group": "P2/m", "property": "magnetic ground state among collinear orders", "method": {"name": "r²SCAN+rVV10", "program": "dft", "known_error": "On compounds of Ce, Yb and the actinides in our tests, it told rightly whether a magnet has a net moment or is an antiferromagnet in 29 of 41, and gave moments to 30 of 43 that have no magnetic order. Its competing phases and elements may have used any of our builds. Put on one zero, their energies agreed within 0.13 meV per atom in nine of ten, but about one magnetic run in fifty ended in another state."}, "notes": ["The moments are spins alone, and a site's is that within a sphere whose radius is about 0.4 of its atom's shortest bond.", "A label such as Te1 counts that element's sites, in the structure's order.", "The values with spin–orbit coupling rest on a further run, with no atom moved and the spins started along c. All the others leave it out. A small change in an actinide's spin doesn't show that the coupling matters little.", "The polarisation is averaged over about 0.1 eV.", "A partly filled 5f shell has several states in r²SCAN, and a calculation can end in one that is up to 0.1 eV per atom above the lowest, with another gap and another ranking of the magnetic orders. In our tests, r²SCAN's volumes for metals with moments on uranium ran from 4% too small to 7% too large.", "The moments on uranium are the spins alone, without the orbital moment, which opposes the spin and is usually as large or larger. The real moments on uranium, and their order, may be quite different, and in many such metals they vanish.", "r²SCAN+rVV10 can give a metal moments that are too large, or that the real one lacks, and can choose the wrong order."], "caution": "Some of these results are doubtful; see the notes after them.", "values": {"magnetic_order": "ferromagnetic", "kind_of_order_is_decided_in_this_method": false, "net_moment_μB_per_formula_unit": 7.0, "magnetisation_T": 0.31, "site_moments_μB": {"Mn": 4.48, "U": 2.29, "Te1": -0.04, "Te2": -0.06}, "spin_polarisation_at_fermi_level_percent": 100, "whole_band_gap_of_the_insulating_spin_eV": 1.06, "with_spin_orbit": {"sizes_of_spin_moments_μB": {"Mn": 4.48, "U": 2.14}, "net_spin_moment_μB_per_formula_unit": 6.92}, "without_it_on_the_same_k_points": {"sizes_of_spin_moments_μB": {"Mn": 4.48, "U": 2.3}, "net_spin_moment_μB_per_formula_unit": 7.0}, "list_of_orders": [{"order": "parallel spins", "energy_meV_per_magnetic_atom": 0}, {"order": "spins opposed in none of the Mn–U pairs at 4.29 Å, none of the Mn–Mn pairs at 4.34 Å and all of the Mn–U pairs at 8.45 Å", "energy_meV_per_magnetic_atom": 1.3}, {"order": "spins opposed in 1/4 of the Mn–U pairs at 4.29 Å, half of the Mn–Mn pairs at 4.34 Å and 1/4 of the Mn–U pairs at 8.45 Å", "energy_meV_per_magnetic_atom": 8.0}, {"order": "spins opposed in all of the Mn–U pairs at 4.29 Å, none of the Mn–Mn pairs at 4.34 Å and none of the Mn–U pairs at 8.45 Å", "energy_meV_per_magnetic_atom": 30}, {"order": "Mn opposed to U (spins opposed in all of the Mn–U pairs at 4.29 Å, none of the Mn–Mn pairs at 4.34 Å and all of the Mn–U pairs at 8.45 Å)", "energy_meV_per_magnetic_atom": 38}]}, "structure": {"cell": {"a": 7.405, "b": 4.341, "c": 8.463, "beta": 107.24}, "sites": [["Tl", "1a", 0, 0, 0], ["Tl", "1e", 0.5, 0.5, 0], ["Mn", "1f", 0, 0.5, 0.5], ["U", "1g", 0.5, 0, 0.5], ["Te", "2m", 0.2234, 0, 0.7025], ["Te", "2n", 0.2547, 0.5, 0.2843]], "relaxed_in": "r²SCAN+rVV10", "starting_structure": "a calculated one from the Alexandria database"}, "ground_state": {"method": "r²SCAN+rVV10", "program": "dft", "energy_above_hull_meV_per_atom": 27}, "notes_on_the_results": {"notes": ["By their coarse meshes of k-points, the list's energies can be several meV off.", "The magnetic order is undecided, since the lowest states are too close to rank with confidence. One of them has opposed spins and no net moment, and the values are for another.", "This is the lowest state found from eight collinear starts. The list's distances and energies, per Mn or U atom, are from rougher runs with fewer k-points, on the structure relaxed from parallel spins. With the two compared states relaxed and with the full k-points, the best other state lies 0.3 meV per Mn or U atom higher. The list leaves out further states, from +15.3 up.", "It is a half-metal, with its gap in the minority spin. DFT can miss strong correlation in the 5f bands of uranium, so the real states at the Fermi level may be quite different."]}}